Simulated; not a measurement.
{"formula": "Sr2MnAlO5", "space_group": "Ima2", "property": "magnetic ground state among collinear orders", "method": {"name": "r²SCAN+U (U = 1.7 eV on Mn)", "program": "dft", "known_error": "On oxides and halides with a U in our tests, it told rightly whether a magnet has a net moment or is an antiferromagnet in 158 of 184, missed measured ordered moments by 0.3 μB on average, and gave an order to 10 of 11 that really have none. Its competing phases and elements may have used one too. Put on one zero, their energies agreed within 0.13 meV per atom in nine of ten, but about one magnetic run in fifty ended in another state."}, "notes": ["The moments are spins alone, and a site's is that within a sphere whose radius is about 0.4 of its atom's shortest bond.", "A label such as O3 counts that element's sites, in the structure's order.", "In our tests on oxides, the gap in r²SCAN with a U missed measured ones by 0.5 eV on average, and was about as often too wide as too narrow."], "caution": "Some of these results are doubtful; see the notes after them.", "structure": {"cell": {"a": 15.853, "b": 5.549, "c": 5.356}, "sites": [["Sr", "8c", 0.1144, 0.0157, 0], ["Mn", "4a", 0, 0, 0.4969], ["Al", "4b", 0.25, 0.5732, 0.0316], ["O", "4b", 0.25, 0.657, 0.3524], ["O", "8c", 0.0065, 0.7481, 0.248], ["O", "8c", 0.15, 0.0531, 0.4809]], "relaxed_in": "r²SCAN+U (U = 1.7 eV on Mn)", "starting_structure": "a guess, made by putting other elements into another crystal's structure, and relaxing or resizing it with learned potentials"}, "values": {"magnetic_order": "antiferromagnetic", "kind_of_order_is_decided_in_this_method": true, "net_moment_μB_per_formula_unit": 0.0, "site_moments_μB": {"Mn": [3.28, -3.28], "O3": [0.04, -0.04]}, "list_of_orders": [{"order": "parallel spins", "energy_meV_per_magnetic_atom": 0}, {"order": "spins opposed in none of the Mn–Mn pairs at 3.91 Å and all at 7.75 Å", "energy_meV_per_magnetic_atom": 7.9}, {"order": "spins opposed in half of the Mn–Mn pairs at 3.91 Å and all at 7.75 Å", "energy_meV_per_magnetic_atom": 10.5}, {"order": "spins opposed in half of the Mn–Mn pairs at 3.91 Å and none at 7.75 Å", "energy_meV_per_magnetic_atom": 11.6}, {"order": "the ground state's order (spins opposed in all of the Mn–Mn pairs at 3.91 Å and all at 7.75 Å)", "energy_meV_per_magnetic_atom": 16.8}]}, "ground_state": {"method": "r²SCAN+U", "program": "dft", "energy_above_hull_meV_per_atom": 3}, "notes_on_the_results": {"notes": ["By their coarse meshes of k-points, the list's energies can be several meV off.", "Spins are opposed in all of the Mn–Mn pairs at 3.86 Å and in none at 5.36 Å. The spins form alternating (110) layers, 2.6 Å apart. The pairs that O bridges at over 140° are Mn–O–Mn at 3.86 Å (174°), all opposed.", "This is the lowest state found from nine collinear starts. The list's distances and energies, per Mn, are from rougher runs with fewer k-points, on the structure relaxed from parallel spins. With the two compared states relaxed and with the full k-points, this state lies 8.9 meV per Mn below parallel spins. The list leaves out further states, from +13.9 up. In the list, the states at 0 and +7.9 are metals.", "This order ends lower than in the list, after a relaxation that strains the crystal by up to 2.3% and shifts atoms by up to 0.07 Å.", "The electrons with a U may settle in several states, and this is the lowest that a search found in this cell."]}}